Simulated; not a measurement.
{"subject": "Segregation of Cu in place of Si to the coincidence interface of tetragonal MoSi2(110) with Si-terminated 3C-SiC(111)", "series": ["Guests in place of Si at the coincidence interface of tetragonal MoSi2(110) with Si-terminated 3C-SiC(111), in which the guest changes", "Cu in place of Si at the interfaces of MoSi2 (C11b), in which the other material or the faces that meet changes"], "method": "Plane-wave PAW r²SCAN, at a cutoff of 450 eV, with no spin–orbit coupling, zero-point energy or entropy. The periodic cell has 144 sites and one guest for every 0.71 nm² of the interface, 9.0 Å from its images. Its size is fixed, and its second interface, whose atoms are held, is 13.5 Å away across the MoSi2. The learned potential PET-MAD proposed forms at the interface from 73 starts. r²SCAN relaxed 9 of those forms, mostly the likeliest to be lowest. The perfect crystal, in a cell of 81 sites, was searched likewise. Throughout, the perfect crystal included, the guest replaces one Si atom. It may prefer another sort of site, which isn't compared here. A guest beside a vacancy wasn't tried, and a large one may lie lower there. Nor was it tried on the sites of the SiC or inside that, where it may lie lower. Relaxations ran to 0.015 eV/Å, looser than the program's default, on 6 k-points with a Gaussian smearing of 0.25 eV. Each energy is a single point on 35 k-points, at a smearing of 0.15 eV, with a search for lower electronic states, extrapolated to no smearing. In those the program solves a few k-points and interpolates to the rest, which isn't its default, and the search's trials take a coarser mesh. The other cells' meshes are about as dense. The other methods are such single points on r²SCAN's lowest structures, scaled to their own volume of MoSi2: PBEsol (390 eV, lengths × 0.9978) and RPBE (390 eV, lengths × 1.0101). Neighbours are an element's atoms up to 1.25 times as far as its nearest. A segregation energy is a form's energy less that of the guest's lowest form in the perfect crystal, so a negative one means that the interface binds it. The perfect crystal's lowest form was also relaxed in r²SCAN in a cell of 432 sites. That changes its lowest energy by -0.34 eV in r²SCAN, -0.26 eV in PBEsol and -0.27 eV in RPBE, and the segregation energies count from there. Whether the guest would dissolve or precipitate isn't tested.", "known_errors": "In our tests on 6 cases at interfaces, twice the area moved the lowest segregation energy by 0.04 eV on average (8% of the mean size, and at most 0.11 eV), and the change in the work of separation by 0.07 eV on average (8% of the mean size, and at most 0.18 eV). Harder searches on other potentials found a form over 0.05 eV lower, in the bulk or at the interface, in none of 20 random cases, and on the faces in 4 of 20. None of those tests had a compound wire or SiO2. In MoSi2 and WSi2 a defect's energy can converge slowly with the cell's size. So a weak binding's sign may differ at a lower coverage. ", "lab_check": "Too few measurements could be compared to pass or fail our segregation energies at interfaces. Against the only one, a loosely measured enthalpy at Al's interface with Al₂O₃, r²SCAN bound the guest too weakly, by 57% of the measured size.", "clean_interface": {"method": "r²SCAN", "surface_cells_of_wire_and_partner": [4, 9], "angle_between_their_shortest_lattice_vectors_deg": 0.1, "wire_strain_percent": 0, "partner_principal_strains_percent": [-2.0, -2.3], "wire_thickness_A": 13.5, "partner_thickness_A": 10.5, "wire_atoms_in_a_full_layer": 12, "wire_atoms_added_at_the_interface": 0, "wires_outer_layers": [{"atoms": 12, "spacing_from_the_partners_first_layer_A": 2.42}], "pairs_across_the_interface": {"Mo-C": {"shortest_A": 3.04}, "Mo-Si": {"shortest_A": 2.52, "within_3.18_A": {"pairs_per_nm2": 9.9, "mean_A": 2.78}}, "Si-C": {"shortest_A": 3.09}, "Si-Si": {"shortest_A": 2.34, "within_2.66_A": {"pairs_per_nm2": 2.8, "mean_A": 2.4}}}, "work_of_separation_J_m2": 3.28, "work_of_parting_one_layer_within_the_wire_J_m2": 4.05, "found_by": "learned potentials' searches over translations and the number of the wire's formula units, with the lowest forms relaxed in r²SCAN. The orientation and termination were chosen, and the interface was kept sharp."}, "in_the_perfect_crystal": [{"form": "in place of Si", "r²SCAN": {"site_without_the_guest": {"neighbours": "9 Si at a mean 2.88 Å and 5 Mo at a mean 2.60 Å", "Voronoi_volume_A3": 13.4}, "guest_to_neighbours_A": {"Si": [2.51, 2.51, 2.51, 2.51, 2.53], "Mo": [2.65, 2.7, 2.7, 2.7, 2.7]}, "guest_Voronoi_volume_A3": 13.1, "largest_move_of_the_host_A": 0.1, "guest_Bader_charge_e": -0.18, "guest_Hirshfeld_moment_muB": 0.0}, "PBEsol": {"guest_Hirshfeld_moment_muB": 0.0}, "RPBE": {"guest_Hirshfeld_moment_muB": 0.0}}], "at_the_interface": [{"form": "in place of Si, 1.1 Å from the plane", "such_places_per_nm2": 1.41, "r²SCAN": {"site_without_the_guest": {"neighbours": "5 Si at a mean 2.61 Å and 4 Mo at a mean 2.61 Å", "Voronoi_volume_A3": 14.3}, "guest_to_neighbours_A": {"Si": [2.37, 2.59, 2.63, 2.65, 2.66], "Mo": [2.57, 2.61, 2.63, 2.8]}, "guest_Voronoi_volume_A3": 14.3, "largest_move_of_the_host_A": 0.15, "guest_Bader_charge_e": -0.26, "guest_Hirshfeld_moment_muB": 0.0, "segregation_energy_eV": -0.23}, "PBEsol": {"guest_Hirshfeld_moment_muB": 0.0}, "RPBE": {"guest_Hirshfeld_moment_muB": 0.0}}, {"form": "in place of Si, 1.3 Å from the plane", "such_places_per_nm2": 1.41, "r²SCAN": {"site_without_the_guest": {"neighbours": "8 Si at a mean 2.80 Å, 4 Mo at a mean 2.59 Å and 1 C at a mean 3.09 Å", "Voronoi_volume_A3": 13.9}, "guest_off_that_site_A": 0.39, "guest_to_neighbours_A": {"Si": [2.52, 2.53, 2.58, 2.58, 2.63, 2.8, 3.03], "Mo": [2.7, 2.71, 2.73, 2.93], "C": [2.72]}, "guest_Voronoi_volume_A3": 14.0, "largest_move_of_the_host_A": 0.12, "guest_Bader_charge_e": 0.01, "guest_Hirshfeld_moment_muB": 0.0, "segregation_energy_eV": 0.03}}, {"form": "in place of Si, 1.3 Å from the plane", "such_places_per_nm2": 1.41, "r²SCAN": {"site_without_the_guest": {"neighbours": "8 Si at a mean 2.83 Å, 4 Mo at a mean 2.60 Å and 3 C at a mean 3.67 Å", "Voronoi_volume_A3": 14.3}, "guest_to_neighbours_A": {"Si": [2.43, 2.54, 2.57, 2.63, 2.66, 3.01], "Mo": [2.62, 2.7, 2.71, 2.78], "C": [3.12, 3.53, 3.83]}, "guest_Voronoi_volume_A3": 14.2, "largest_move_of_the_host_A": 0.12, "guest_Bader_charge_e": -0.13, "guest_Hirshfeld_moment_muB": 0.0, "segregation_energy_eV": 0.12}}, {"form": "in place of Si, 1.3 Å from the plane", "such_places_per_nm2": 1.41, "r²SCAN": {"site_without_the_guest": {"neighbours": "8 Si at a mean 2.81 Å, 4 Mo at a mean 2.59 Å and 2 C at a mean 3.50 Å", "Voronoi_volume_A3": 14.2}, "guest_to_neighbours_A": {"Si": [2.45, 2.5, 2.58, 2.58, 2.69, 2.98], "Mo": [2.65, 2.67, 2.73, 2.81], "C": [3.04, 3.56]}, "guest_Voronoi_volume_A3": 14.2, "largest_move_of_the_host_A": 0.12, "guest_Bader_charge_e": -0.12, "guest_Hirshfeld_moment_muB": 0.0, "segregation_energy_eV": 0.14}}, {"form": "in place of Si, 1.3 Å from the plane", "such_places_per_nm2": 1.41, "r²SCAN": {"site_without_the_guest": {"neighbours": "7 Si at a mean 2.74 Å, 4 Mo at a mean 2.61 Å and 1 C at a mean 3.15 Å", "Voronoi_volume_A3": 14.1}, "guest_off_that_site_A": 0.32, "guest_to_neighbours_A": {"Si": [2.47, 2.5, 2.53, 2.58, 2.7, 2.74], "Mo": [2.68, 2.69, 2.77, 2.87], "C": [2.91]}, "guest_Voronoi_volume_A3": 14.1, "largest_move_of_the_host_A": 0.16, "guest_Bader_charge_e": -0.12, "guest_Hirshfeld_moment_muB": 0.0, "segregation_energy_eV": 0.14}}, {"form": "in place of Si, 1.1 Å from the plane", "such_places_per_nm2": 1.41, "r²SCAN": {"site_without_the_guest": {"neighbours": "6 Si at a mean 2.69 Å, 4 Mo at a mean 2.62 Å and 3 C at a mean 3.52 Å", "Voronoi_volume_A3": 14.2}, "guest_to_neighbours_A": {"Si": [2.48, 2.53, 2.55, 2.59, 2.69, 2.81], "Mo": [2.68, 2.69, 2.73, 2.87], "C": [3.08, 3.44, 3.68]}, "guest_Voronoi_volume_A3": 14.1, "largest_move_of_the_host_A": 0.12, "guest_Bader_charge_e": -0.11, "guest_Hirshfeld_moment_muB": 0.0, "segregation_energy_eV": 0.2}}, {"form": "in place of Si, 1.1 Å from the plane (the roomiest site)", "such_places_per_nm2": 1.41, "r²SCAN": {"site_without_the_guest": {"neighbours": "4 Mo at a mean 2.63 Å, 7 Si at a mean 2.77 Å and 3 C at a mean 3.53 Å", "Voronoi_volume_A3": 14.4}, "guest_to_neighbours_A": {"Si": [2.47, 2.51, 2.54, 2.55, 2.77, 2.87], "Mo": [2.68, 2.69, 2.77, 2.82], "C": [3.1, 3.43, 3.7]}, "guest_Voronoi_volume_A3": 14.2, "largest_move_of_the_host_A": 0.14, "guest_Bader_charge_e": -0.09, "guest_Hirshfeld_moment_muB": 0.0, "segregation_energy_eV": 0.2}}, {"form": "in place of Si, 3.5 Å from the plane (the tightest site)", "such_places_per_nm2": 1.41, "r²SCAN": {"site_without_the_guest": {"neighbours": "5 Mo at a mean 2.58 Å and 8 Si at a mean 2.82 Å", "Voronoi_volume_A3": 13.1}, "guest_to_neighbours_A": {"Si": [2.43, 2.51, 2.51, 2.52, 2.64], "Mo": [2.59, 2.62, 2.63, 2.7, 2.72]}, "guest_Voronoi_volume_A3": 12.9, "largest_move_of_the_host_A": 0.1, "guest_Bader_charge_e": -0.2, "guest_Hirshfeld_moment_muB": 0.0, "segregation_energy_eV": 0.88}}], "lowest_form": {"segregation_energy_eV": {"r²SCAN": -0.23, "PBEsol": -0.19, "RPBE": -0.18}, "agreement": "The methods agree on the sign. In r²SCAN, PBEsol and RPBE the interface binds the guest. They span 0.05 eV, or 22% of the largest."}, "cohesion": {"method": "The cell is parted between its two materials by 13 Å of vacuum, with a dipole correction, and relaxed. The change in the work of separation is the guest's energy on the faces less that in its lowest form at the interface (Rice and Wang's measure), so a positive one strengthens it and a negative one embrittles it. This is ideal brittle parting, with no plasticity, and it matters only as far as the guest gathers there. r²SCAN relaxed 3 of the potential's forms on the faces. The two materials stay joined at the cell's second interface.", "lab_check": "This sort missed its lab check, of the sign of a guest's effect on adhesion. With the guest in the lowest form that counted on either face, r²SCAN (in some cases r²SCAN+rVV10) had the right sign in 12 of 13 cases where it lowers a measured adhesion, and in 6 of 11 where it raises one (3 of 11 before we found values on oxides' faces unsound, and stopped counting them). With the guest kept on the wire's face those were 9 of 13 and 9 of 11. Most of the measurements are loose, and a bare face can be far more reactive than a real one.", "doubts": ["Some of these results are doubtful; see the notes after them."], "with_the_guest_on_the_face_of_the_wire": {"form": "in place of Si, 0.2 Å beyond the outermost plane of the face of MoSi2", "r²SCAN": {"site_without_the_guest": {"neighbours": "4 Si at a mean 2.61 Å and 4 Mo at a mean 2.61 Å"}, "guest_to_neighbours_A": {"Si": [2.52, 2.61, 2.61, 2.71], "Mo": [2.65, 2.66, 2.66, 2.82]}, "largest_move_of_the_host_A": 0.06, "guest_Bader_charge_e": -0.06, "guest_Hirshfeld_moment_muB": 0.0, "change_in_work_function_eV": 0.08, "segregation_energy_eV": -0.84}, "PBEsol": {"guest_Hirshfeld_moment_muB": 0.0}, "RPBE": {"guest_Hirshfeld_moment_muB": 0.0}, "change_in_work_of_separation_eV_per_guest": {"r²SCAN": -0.61, "PBEsol": -0.6, "RPBE": -0.69}, "at_this_coverage": {"r²SCAN": {"J_m2": -0.14, "percent_of_the_clean_work": -4.2}}, "agreement": "The methods agree on the sign. In r²SCAN, PBEsol and RPBE it lowers the work of separation of the interface. They span 0.09 eV, or 13% of the largest."}, "with_the_guest_on_the_face_of_the_other_material": {"form": "1.8 Å beyond the outermost plane of the face of SiC, with one Si site left empty on the other face", "r²SCAN": {"site_without_the_guest": {"neighbours": "4 Si at a mean 2.61 Å and 4 Mo at a mean 2.61 Å"}, "guest_to_neighbours_A": {"Si": [2.41, 2.41, 2.41], "C": [3.0, 3.01, 3.01]}, "largest_move_of_the_host_A": 0.08, "guest_Bader_charge_e": -0.15, "guest_Hirshfeld_moment_muB": 0.49, "change_in_work_function_eV": -0.53, "segregation_energy_eV": 0.16}, "PBEsol": {"guest_Hirshfeld_moment_muB": 0.5}, "RPBE": {"guest_Hirshfeld_moment_muB": 0.48}, "change_in_work_of_separation_eV_per_guest": {"r²SCAN": 0.4, "PBEsol": 0.36}, "at_this_coverage": {"r²SCAN": {"J_m2": 0.09, "percent_of_the_clean_work": 2.8}}}, "notes_on_the_results": {"doubts": ["In r²SCAN, PBEsol and RPBE, on the faces, the cell without the guest is magnetic, and the guest can change its moments."]}}, "structure": {"about": "The lowest form at the interface, relaxed in r²SCAN, in Å, from the guest outwards. The interface is normal to z.", "cell": [[9.035, 0.0, 0.0], [4.496, 7.837, 0.0], [-0.496, 0.055, 24.047]], "atoms": "Cu 0.00 0.00 0.00; Si 0.07 0.18 2.36; Mo 0.06 2.57 -0.08; Si -2.25 1.25 -0.26; Mo 2.27 -1.29 -0.13; Mo -2.24 -1.36 -0.19; Si 2.29 1.26 -0.30; Si 0.03 -2.63 -0.27; Si -1.09 -0.70 -2.33; Mo 1.16 0.60 -2.47; Si -1.07 1.90 -2.40; Si 1.17 -1.98 -2.40; C -1.44 -0.69 2.95; C 1.55 -0.70 3.00; C 0.04 1.92 2.98; Si -1.48 -2.42 2.23; Si 1.63 -2.41 2.27; Si -2.94 0.13 2.23; Si 3.03 0.09 2.24; Si 1.50 2.81 2.26; Si -1.43 2.84 2.29; Si 1.13 3.21 -2.36; Mo -3.36 0.60 -2.46; Si 3.41 -0.71 -2.38; Mo -1.10 -3.32 -2.46; C 0.07 -3.30 2.83; Si -2.28 3.86 -0.10; Si -4.49 0.03 -0.16; Si 2.34 3.86 -0.12; C -2.95 1.91 2.85; Si -3.33 -2.00 -2.36; C 3.03 1.89 2.82; Si 3.41 1.91 -2.49; Si 0.04 -0.07 -4.68; Si -1.45 -0.68 4.84; Si 1.56 -0.68 4.87; Si -4.49 -2.61 0.00; Si 0.05 1.93 4.86; Mo 4.54 2.59 -0.37; Si -2.23 1.23 -4.67; Mo 0.03 2.55 -4.67; C -2.94 -3.31 2.96; Si 2.27 1.23 -4.69; Mo -2.22 -1.37 -4.68; C -4.46 -0.70 2.92; Si 0.03 -2.68 -4.67; Mo 2.30 -1.38 -4.68; Si -4.46 -2.46 2.34; C 0.05 -1.57 5.46; Si 4.56 2.77 2.14; C -1.46 1.06 5.46; C 1.56 1.07 5.46; Si 0.07 -3.30 4.76; Si -2.96 1.93 4.77; Si 3.05 1.92 4.74; C -2.96 -1.56 5.44; C 3.07 -1.55 5.49; Si 2.29 3.86 -4.68; Si 4.56 -0.07 -4.69; Si -2.95 -3.30 4.83; Si -4.47 -0.68 4.81; C 0.04 3.67 5.49; Mo -5.60 -3.31 -2.36; Si 5.68 3.22 -2.45; Si -4.48 -2.68 -4.65; Mo 4.55 2.55 -4.70; Mo 1.17 0.57 -6.94; Si -1.09 -0.74 -6.94; C 4.56 1.07 5.40; C 3.06 3.66 5.41; Si -1.08 1.88 -6.94; Si 1.19 -2.04 -6.94; C -5.95 -3.30 3.01; Si 0.05 -1.55 7.34; Si -1.46 1.07 7.35; Si 1.56 1.08 7.34; Si 1.16 3.17 -6.94; Mo -3.35 0.57 -6.94; Si 3.42 -0.74 -6.94; Mo -1.08 -3.35 -6.93; Si -3.32 -2.03 -6.94; C 0.06 0.21 7.97; Si 3.43 1.88 -6.96; Si -2.97 -1.55 7.33; Si 3.06 -1.55 7.38; Si 0.02 3.68 7.38; Si -5.96 -3.30 4.86; C -1.46 -2.42 7.93; C -2.98 0.20 7.93; C 1.54 -2.41 8.03; C 3.06 0.19 7.96; C 1.54 2.82 7.97; C -1.48 2.80 8.03; Si 4.56 1.07 7.30; Si 3.05 3.68 7.30; C 6.06 3.67 5.45; Si 6.82 3.86 -4.67; Si 0.07 -0.09 -9.26; C -4.46 -2.41 8.02; Mo -5.59 -3.35 -6.91; Mo 0.04 2.51 -9.16; Si 5.66 3.17 -6.95; Mo -2.20 -1.40 -9.17; Si -2.23 1.17 -9.20; Mo 2.31 -1.41 -9.17; C 4.55 2.81 7.96; Si 0.02 -2.71 -9.20; Si 2.29 1.19 -9.27; Si 0.07 0.23 9.86; Si -1.47 -2.40 9.80; Si 6.06 3.68 7.36; Si -2.98 0.21 9.80; Si 2.32 3.81 -9.24; Si 4.57 -0.08 -9.24; Si 3.07 0.22 9.84; Si 1.55 -2.41 9.96; Si 1.55 2.85 9.84; Si -1.49 2.83 9.97; C -1.45 -0.65 10.35; Si -4.46 -2.71 -9.15; Mo 4.55 2.51 -9.19; C 1.57 -0.62 10.59; C 0.07 1.96 10.59; C 3.03 1.95 10.41; C -0.02 -3.28 10.52; C -3.03 1.90 10.53; Si -4.48 -2.40 9.94; Si 4.54 2.82 9.85; C -2.92 -3.26 10.52; C -4.45 -0.62 10.52; Mo 1.19 0.53 -11.44; Si -1.12 1.83 -11.37; Si 1.16 -2.11 -11.38; Si -1.04 -0.76 -11.82; Mo -3.32 0.51 -11.47; Si 1.13 3.13 -11.52; Mo -1.07 -3.37 -11.47; Si -3.31 -2.07 -11.35; Si 6.82 3.82 -9.15; Si 3.41 -0.81 -11.52; Si 3.46 1.85 -11.74; C -5.99 -3.27 10.52; Mo -5.57 -3.38 -11.29; Si 5.72 3.16 -11.40"}, "run_times": ["relaxations with the learned potential PET-MAD, which propose the guest's sites, 3 runs (81 to 144 atoms): 48 to 167 s each on 16 vCPUs (AMD EPYC, Intel Xeon).", "r²SCAN relaxation, 19 runs (81 to 144 atoms): 49 to 917 s each on 8 vCPUs (AMD EPYC, Intel Xeon).", "r²SCAN single point, with a search for lower electronic states, in the DFT code, 4 runs (81 atoms): 231 to 803 s each on 8 vCPUs (AMD EPYC, Intel Xeon).", "PBEsol stresses of the perfect crystal, for its lattice, in the DFT code (3 atoms): 20 s on 16 vCPUs (AMD EPYC).", "PBEsol single point, with a search for lower electronic states, in the DFT code, 4 runs (81 atoms): 116 to 183 s each on 8 vCPUs (AMD EPYC).", "RPBE stresses of the perfect crystal, for its lattice, in the DFT code (3 atoms): 19 s on 16 vCPUs (AMD EPYC).", "RPBE single point, with a search for lower electronic states, in the DFT code, 4 runs (81 atoms): 97 to 178 s each on 8 vCPUs (AMD EPYC).", "r²SCAN single point, with a search for lower electronic states, in the DFT code, 9 runs (144 atoms): 292 to 722 s each on 16 vCPUs (AMD EPYC, Intel Xeon, Intel Xeon 6975P-C).", "PBEsol single point, with a search for lower electronic states, in the DFT code, 2 runs (144 atoms): 175 to 190 s each on 16 vCPUs (AMD EPYC, Intel Xeon 6975P-C).", "RPBE single point, with a search for lower electronic states, in the DFT code, 2 runs (144 atoms): 171 to 371 s each on 16 vCPUs (AMD EPYC, Intel Xeon Platinum 8488C).", "r²SCAN single point, with a search for lower electronic states, in the DFT code (144 atoms): 88 s on one H200.", "r²SCAN single point, with a search for lower electronic states, in the DFT code, 4 runs (144 to 432 atoms): 52 to 93 s each on one H100.", "PBEsol single point, with a search for lower electronic states, in the DFT code, 4 runs (144 to 432 atoms): 22 to 52 s each on one H100.", "PBEsol single point, with a search for lower electronic states, in the DFT code (144 atoms): 44 s on one H200.", "RPBE single point, with a search for lower electronic states, in the DFT code, 4 runs (144 to 432 atoms): 24 to 56 s each on one H100.", "RPBE single point, with a search for lower electronic states, in the DFT code (144 atoms): 50 s on one H200.", "rev-vdW-DF2 stresses of the perfect crystal, for its lattice, in the DFT code (3 atoms): 36 s on 16 vCPUs (Intel Xeon).", "rev-vdW-DF2 single point, with a search for lower electronic states, in the DFT code, 2 runs (81 atoms): 126 to 232 s each on 8 vCPUs (AMD EPYC, Intel Xeon).", "r²SCAN relaxation (432 atoms): 21 s on one H100.", "rev-vdW-DF2 single point, with a search for lower electronic states, in the DFT code, 2 runs (432 atoms): 23 to 35 s each on one H100."]}